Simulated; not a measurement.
{"formula": "YPt4Au", "space_group": "F-43m", "property": "orbital make-up of the electronic states", "method": {"name": "r²SCAN, with Löwdin's projections of the states", "program": "our DFT code", "known_error": "In our tests on 61 crystals, our DFT code and VASP agreed within 0.05 eV on a centre and 1 point on a share nine times in ten, but another choice of orbitals often changes a share by 10 to 60% of itself, and typically moves a centre by 0.1 eV, or by 0.3 for an early metal's d and 0.7 for a metal's p."}, "notes": ["Our DFT code projects the states on free atoms' orbitals, made orthogonal by Löwdin's method, and our own script averages over energy, so counts and shares are approximate.", "A shell's centre is the mean energy of the middle 80% of its filled states, over all its element's atoms, and its marks are the means around their 10% and 90% points. Its count includes its share of the bonds, so a formally empty shell has one too.", "Energies are from the Fermi level, and states are counted down to −12 eV, or −17 for Y 4d. A shell may have gaps between its marks, so its centre is a mean and needn't be a level. Weight in a distant band can pull a mark far out, and the centre too.", "Densities of states are of both spins, and are converged to about 5%, except beside narrow peaks and in dips. Those at the Fermi level are averaged over about 0.1 eV, so beside a steep edge they take in its tail.", "The rest of the states lies in shells that aren't named, such as most elements' outer s, or in no orbital, as between the atoms. Most metals' empty p shells aren't projected on, so their neighbours' counts and shares take in part of that weight.", "The d shell of Y is wide enough to take in part of the neighbours' states, so its weight in the filled states and at the Fermi level can be too high.", "These states are calculated without spin–orbit coupling, which would split Au 5d and Pt 5d."], "structure": {"cell": {"a": 7.518}, "sites": [["Y", "4a", 0, 0, 0], ["Pt", "16e", 0.6245, 0.6245, 0.6245], ["Au", "4c", 0.25, 0.25, 0.25]], "relaxed_in": "r²SCAN", "starting_structure": "a calculated one from the Alexandria database"}, "values": {"filled_shells": {"Y 4d": {"electrons_per_atom": 2.1, "centre_eV": -2.94, "lower_mark_eV": -5.9, "upper_mark_eV": -0.4}, "Pt 5d": {"electrons_per_atom": 9.0, "centre_eV": -3.18, "lower_mark_eV": -5.7, "upper_mark_eV": -1.0}, "Au 5d": {"electrons_per_atom": 9.7, "centre_eV": -3.72, "lower_mark_eV": -5.2, "upper_mark_eV": -1.8}}, "states_at_the_fermi_level_per_eV_per_atom": 0.47, "mean_states_per_eV_per_atom_in_ranges_from_the_fermi_level": {"−1.5 to 0 eV": 1.13, "−0.3 to 0 eV": 0.74, "0 to 0.3 eV": 0.39, "0 to 1.5 eV": 0.32}, "shares_at_the_fermi_level_percent": {"Pt 5d": 66, "Y 4d": 10, "Au 5d": 2, "the rest": 22}, "states_at_the_fermi_level_per_eV_per_atom_of_its_element": {"Y 4d": 0.28, "Pt 5d": 0.46, "Au 5d": 0.05}}, "ground_state": {"method": "r²SCAN", "program": "our DFT code", "energy_above_hull_meV_per_atom": 0, "magnetic_order": "none"}, "notes_on_the_results": {"notes": ["Within 1.5 eV of the Fermi level the density of states, per eV and atom and averaged over about 0.1 eV, is highest (2.14) at −1.25 eV. It stays above half of that from −2.43 to −0.88 eV, which reaches beyond those 1.5 eV. Within 1.5 eV of the Fermi level it is lowest (0.26) at +1.20 eV.", "The remaining notes are on the crystal's structure and ground state.", "Spin–orbit coupling takes the ground state's density of states at the Fermi level from 0.47 to 0.57 per eV per atom."]}, "run_times": {"this_property": ["Our DFT code, r²SCAN single point with density of states (6 atoms, 8×8×8 k-mesh, 15×15×15 k-mesh for the density of states): 30 s on 4 vCPUs (AMD EPYC)."]}}